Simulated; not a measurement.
{"series": "the O 1s line of a film, from that of the β-Ga₂O₃ beside it, by the film", "what_changes": "the film or its model, and with it the interfaces' bonds and dipoles", "about": "These values are gathered from the members' own records, and the series may have further members that aren't given here. A pair of members is compared in the methods that have both. The methods disagree on it if two put it in opposite orders, each by more than any stated margin, and it's otherwise too close to tell if one is within that margin. Signs are counted likewise. A percentage is null where the mean size is within the margin. Agreement between methods doesn't show that they're right.", "quantities": [{"quantity": "the shift between their mean lines, in eV", "methods_and_checks": ["XPS binding energies by ΔSCF in VASP 6.6.1, with plane waves to 420 eV and PAW potentials, in the screened hybrid HSE06, the meta-GGA r²SCAN and the GGA PBEsol, each self-consistent. A binding energy is the total energy with one core electron taken from one atom, less the ground state's, with the atoms held. The valence electrons relax about the hole. The hole is spherical and has no spin, and the other core electrons are frozen, so there are no multiplets, spin–orbit splittings, satellites or widths. The structures were relaxed beforehand in our DFT code's HSE06. The runs have the one k-point (¼, ¼, ¼). The electron leaves the cell, and the hole's periodic images are removed by this study's own solution of Komsa and Pasquarello's model, with the layers' calculated optical permittivities. That leaves a lone hole at its nearest interface, with the thick layer on each side going on for ever, and with any layer of under 8.5 Å between them as it is. No layer has free carriers. Each binding energy is calculated as a difference from the same line in a gas, and put on an absolute scale by the measured O 1s at 539.9 eV in H₂O (as given in Huang, J. Chem. Theory Comput., 20, 7990, 2024). A shift uses no measured value. The valence edge of β-Ga₂O₃ is its bulk's, at the layer's middle in the clean stack, in each functional's own bands, and a crystal's includes spin–orbit coupling. Its distance from this cell's last filled level is our DFT code's, with r²SCAN's for PBEsol. A measurement from the Fermi level is higher by that level's height over the edge. Against measurements, this study's HSE06 values (r²SCAN's at metals) were off on average by 0.32 eV (28.4%) in 55 shifts of atoms at interfaces or defects (with the right sign in 50 of the 51 of 0.3 eV or more), 0.33 eV (12.1%) in 16 shifts between layers (with the right sign in 16 of the 16 of 0.3 eV or more) and 0.42 eV (42% of a typical shift of 1 eV) in 38 lines counted from another element's or from a metal's Fermi level. Our marks are 25% with nine right signs in ten for each of the first two groups, and 0.5 eV for the third. By those, the first misses. Without GeO₂'s values, whose miss led us to change Ge's PAW file, the first group was 0.29 eV (26.6%) off, and the first misses. 49 more measured values have no calculated one. A measured peak's assignment to a bonding is itself often inferred, and some were measured on another shell, as Ga's and Ge's 3d. Of the shifts in the first two groups, O's 12 were 0.50 eV (32.1%) off. As a test of the frozen core, HSE06's shifts between gas molecules were set against all-electron ΔSCF in PySCF: O 1s was, on average over 15 shifts, 0.02 eV (1%) off. Each value is a layer's mean, in one small model, and atoms of one bonding differ by a few tenths of an eV in a glass. The core is frozen but for the hole."], "members": [{"member": "amorphous Al₂O₃, in a stack of amorphous Al₂O₃ on β-Ga₂O₃(-201)", "note": "The Al₂O₃ has partly ordered, following the crystal, with its O in five planes, so it is no true glass, though its band edges are taken as the glass's. In our DFT code's HSE06 its barrier for holes from β-Ga₂O₃ into amorphous Al₂O₃, as a mean over its interfaces, is 0.77 eV (14% of the latter layer's calculated gap) under the median of 3 laboratories' measurements, which span 0.8 eV.", "HSE06": 0.06, "r²SCAN": 0.11, "PBEsol": 0.1}, {"member": "amorphous SiO₂, in a stack of amorphous SiO₂ on β-Ga₂O₃(-201)", "note": "In HSE06 the clean stack has filled states on O up to 0.4 eV over the crystal's valence edge, which can take a hole from a defect. In our DFT code's HSE06 its barrier for holes from β-Ga₂O₃ into amorphous SiO₂, as a mean over its interfaces, is 0.39 eV (39%) under the median of 3 laboratories' measurements, which span 0.8 eV.", "HSE06": 1.44, "r²SCAN": 1.46, "PBEsol": 1.38}, {"member": "amorphous SiO₂, in a stack of amorphous SiO₂ on β-Ga₂O₃(001)", "note": "In our DFT code's HSE06 its barrier for holes from β-Ga₂O₃ into amorphous SiO₂, as a mean over its interfaces, is 0.94 eV (94%) under the median of 3 laboratories' measurements, which span 0.8 eV.", "HSE06": 0.85, "r²SCAN": 0.89, "PBEsol": 0.86}, {"member": "amorphous SiO₂, in a stack of amorphous SiO₂ on β-Ga₂O₃(010)", "note": "In our DFT code's HSE06 its barrier for holes from β-Ga₂O₃ into amorphous SiO₂, as a mean over its interfaces, is 0.86 eV (86%) under the median of 3 laboratories' measurements, which span 0.8 eV.", "HSE06": 1.02, "r²SCAN": 1.05, "PBEsol": 1.0}], "agreement": {"margin": 0.1, "all methods": {"on_each_member's_sign": {"agree": 3, "disagree": 0, "too_close_to_tell": 1}, "on_each_pair's_order": {"agree": 6, "disagree": 0}}, "r²SCAN against HSE06": {"on_each_member's_sign": {"agree": 3, "disagree": 0, "too_close_to_tell": 1}, "on_each_pair's_order": {"agree": 6, "disagree": 0}, "mean_difference": 0.035, "mean_absolute_difference_as_percent_of_the_mean_size": 4.2, "mean_absolute_difference_in_changes_between_members_as_percent_of_their_mean_size": 2.3}, "PBEsol against HSE06": {"on_each_member's_sign": {"agree": 3, "disagree": 0, "too_close_to_tell": 1}, "on_each_pair's_order": {"agree": 6, "disagree": 0}, "mean_difference": -0.0075, "mean_absolute_difference_as_percent_of_the_mean_size": 3.9, "mean_absolute_difference_in_changes_between_members_as_percent_of_their_mean_size": 7.7}}}]}